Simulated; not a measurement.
{"formula": "Ta4Ru5Zn", "space_group": "P4/mmm", "property": "plasma frequency and Fermi velocity", "method": {"name": "r²SCAN", "program": "The DFT code and BoltzTraP2 26.3.1", "known_error": "In our tests on 28 metals, its plasma frequencies missed the measured ones by 13% in the median and were mostly too high, most of all in the magnets Fe and FeSn, at 1.7 and 2.6 times the measured."}, "notes": ["BoltzTraP2 interpolated the bands from 2189 irreducible k-points. The sums over the Fermi surface are at 300 K, without spin–orbit coupling. The plasma frequency is Drude's, unscreened. All electrons are taken to have one mean free path λ, which isn't calculated. Correlations that make electrons heavier are left out.", "These are the figures of the magnetic order that is given, and can change much with that order.", "The remaining notes are on the crystal's structure and ground state.", "The magnetic orders were compared without spin–orbit coupling, which is strong on Ru, and can change which is lowest."], "caution": "The crystal's structure or ground state is in some doubt; see the notes after the results.", "structure": {"cell": {"a": 3.16, "c": 15.322}, "sites": [["Ta", "2g", 0, 0, 0.1023], ["Ta", "2g", 0, 0, 0.3114], ["Ru", "1c", 0.5, 0.5, 0], ["Ru", "2h", 0.5, 0.5, 0.204], ["Ru", "2h", 0.5, 0.5, 0.402], ["Zn", "1b", 0, 0, 0.5]], "relaxed_in": "r²SCAN", "starting_structure": "a calculated one from the Open Quantum Materials Database"}, "values": {"plasma_frequency_eV": 3.75, "rms_fermi_velocity_1e5_m_per_s": 3.64, "resistivity_times_mean_free_path_1e-16_ohm_m2": 14.5, "lowest_plasma_frequency_eV": 0.98, "highest_plasma_frequency_eV": 4.54, "resistivity_times_mean_free_path_along_best_axis_1e-16_ohm_m2": 9.99, "resistivity_times_mean_free_path_along_worst_axis_1e-16_ohm_m2": 143, "spin_polarisation_of_current_percent": 13}, "ground_state": {"method": "r²SCAN", "program": "dft", "energy_above_hull_meV_per_atom": 46, "magnetic_order": "ferromagnetic", "kind_of_order_is_decided_in_this_method": false}, "notes_on_the_results": {"notes": ["The plasma frequency is 4.54 eV in the ab plane and 0.98 along c, with a root mean square of 3.75.", "The resistivity times λ is 9.99 × 10⁻¹⁶ Ω m² in the ab plane and 143 along c, with a harmonic mean of 14.5.", "The mean plasma frequency is 2.82 eV for the majority spin and 2.47 eV for the minority spin, which add in squares. In these sums the two spins have 0.48 and 0.14 states per eV and atom, with root-mean-square velocities of 3.11 and 5.02 × 10⁵ m/s. With one relaxation time, the current's spin polarisation is 13%, in favour of the majority spin.", "The remaining notes are on the crystal's structure and ground state.", "The magnetic order is undecided, since the lowest states are too close to rank with confidence. DFT often gives a metal weak moments that the real one lacks, so this one's may not be real."]}, "run_times": {"this_property": ["r²SCAN single point with band energies, 13 runs (10 atoms, 576 k-points, spin-polarised): from 15 s (bands at 63 k-points) to 46 s (bands at 320 k-points) on 16 vCPUs (AMD EPYC), summing to 6.5 min.", "BoltzTraP2, band interpolation and Boltzmann transport, 5 runs (10 atoms, 20 bands): from 8 s (63 irreducible k-points) to 52 s (2,189 irreducible k-points) on 4 vCPUs (AMD EPYC), summing to 90 s.", "Together these used 1.8 vCPU-hours."]}}